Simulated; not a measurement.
{"material": "amorphous SiO₂/largely crystalline HfO₂ with an oxide layer of 50% Ac and 50% Ge", "family": "dipole layers between amorphous silica and largely crystalline hafnia", "design": {"dopant": "Ge", "codopant": "Ac", "share": 50}, "added_cations_1e14_per_cm2": {"Ac": 3.63, "Ge": 3.63}, "method": "Learned potentials made this structure. NEP89 quenched the two films, and PET-MAD relaxed them, and then, with every mass set to 25 u, melted the middle of the stack at 5000 K, held it at 3200 K for 4.5 ps, cooled it to 1400 K in 9 ps and then to 100 K, and relaxed it. r²SCAN at 500 eV (PAW, Γ point, dipole correction) then relaxed it for up to 12 steps, towards 0.12 eV/Å. Atoms tagged 0 stayed where the potentials put them, and those tagged 2 moved as one body. The undoped stacks' and crystalline oxides' values were calculated beforehand in the DFT code, with the same PAW files. A threshold shift is the vacuum step of a blank, which is the same stack with a layer of HfO₂, less this stack's.", "check_against_measurements": "This method missed its check: for six elements, differences between mean shifts were 0.32 V off, where 0.25 was allowed and predicting no change gives 0.44. That supports a large change's direction, and not its size. The other quantities are unchecked. No measured shift was compared for Ac. No measured shift was compared for Ge.", "limits": "There is no silicon channel, gate metal or fixed charge, and the layer was put at the interface by hand. The potentials have no explicit long-range electrostatics. PET-MAD's energies favour large dipoles more than r²SCAN's do, so it probably exaggerates differences between layers. The slab's free faces can set its gap. The melt's height is fixed by an assumed volume for each oxide, which the added thickness mostly repeats.", "note": "This is one small glass. Its step scatters from glass to glass by 0.6 to 1.2 V, depending on the layer, so only the mean of many is a prediction. A state's shares are as the DFT code divides it among the atoms, and another division would give other shares.", "zero_of_the_shifts": "The blank only adds HfO₂ to HfO₂, which should shift nothing, yet its vacuum step lies 0.26 ± 0.05 V from that of the stack with no layer, for an unknown cause. So the zero of these shifts is unsure by about that much, and those from the blank were mostly more negative than the measured ones.", "threshold_shift_of_all_cells_V": {"mean": -0.442, "standard_error": 0.082, "cells": 124, "mean_from_the_stack_with_no_layer": -0.177}, "r2SCAN": {"vacuum_step_hafnia_less_silica_eV": -1.468, "slab_gap_eV": 4.041, "highest_filled_state_shares": {"O": 0.93, "Si": 0.01, "Hf": 0.03, "Ac": 0.02, "Ge": 0.01}, "lowest_empty_state_shares": {"O": 0.57, "Si": 0.0, "Hf": 0.3, "Ac": 0.08, "Ge": 0.05}, "threshold_shift_V": 0.178, "largest_force_left_eV_per_angstrom": 0.07, "dopants": {"Ac": {"effective_coordination_number": 4.61, "oxygen_bond_angstrom": 2.48, "share_of_its_oxygens_on_Si": 0.12, "share_of_its_oxygens_on_Hf": 0.75}, "Ge": {"effective_coordination_number": 3.96, "oxygen_bond_angstrom": 1.748, "share_of_its_oxygens_on_Si": 0.13, "share_of_its_oxygens_on_Hf": 0.67}}, "Si_O_Si_bridges": 46, "oxygens_on_one_Si": 5, "O_O_bonds": 0}, "structure_from_the_learned_potentials": {"cell_angstrom": [10.5, 10.5, 30.0], "elements": "O Si O Si O O O Si Si Si Si O O O O O O O Si O O O O O O O O Si Si O O O Si Si Si Si O O O O O Si O Si Si O O Si O O O Si Si Si O O Si O O O O O O O O O O Si Si O O Si O O O Hf Hf O O O O Hf Hf O O Hf O O O Hf Hf O Hf O O O O O O Hf Hf Hf O Hf Hf O O O O O O O O O Hf Hf Hf O O O O Hf Hf O O O Hf O O Hf O Hf Hf O Hf O O O O Hf O O O O O O O O O O Ac Ge Ac O O O Ac O O O Ge O Ge Ac O Ge", "tags": "0001110010001000011100110010001011000011000011100001111111001111101111101221112211222212211111211122221112111111111222212222221111212121221222221111111111111111111111", "positions_angstrom": [[5.39, 8.342, 5.998], [2.246, 3.444, 6.082], [2.34, 6.485, 8.066], [3.582, 8.82, 11.16], [9.137, 5.249, 10.896], [6.678, 9.166, 12.6], [1.194, 2.421, 5.364], [0.856, 8.887, 6.58], [7.816, 4.594, 10.204], [4.861, 2.137, 6.696], [2.404, 6.354, 6.437], [0.125, 1.775, 7.689], [9.79, 9.324, 10.481], [1.341, 10.381, 6.143], [5.27, 7.155, 8.313], [6.27, 3.005, 6.708], [5.158, 4.375, 8.557], [3.094, 3.71, 10.114], [2.12, 1.04, 11.148], [5.919, 6.588, 12.955], [3.773, 2.955, 5.789], [7.704, 4.504, 8.592], [8.208, 7.33, 13.775], [4.018, 5.154, 11.886], [3.962, 6.274, 6.068], [1.108, 8.76, 8.178], [2.467, 8.004, 10.281], [6.443, 4.4, 7.561], [5.823, 9.786, 6.612], [7.312, 9.922, 6.023], [7.542, 0.093, 10.544], [1.628, 7.661, 5.842], [5.604, 5.304, 12.073], [6.467, 2.663, 11.707], [0.986, 2.712, 8.669], [5.941, 8.342, 9.169], [6.418, 5.698, 6.569], [5.719, 9.681, 8.24], [3.28, 10.434, 10.93], [0.196, 8.398, 12.835], [4.353, 1.982, 8.247], [0.433, 1.247, 6.186], [5.031, 0.62, 6.138], [8.786, 10.09, 6.575], [10.253, 9.725, 11.995], [5.057, 8.51, 10.507], [3.457, 8.326, 12.661], [1.553, 7.498, 9.079], [9.752, 8.802, 6.312], [9.444, 0.815, 5.724], [1.853, 4.984, 5.747], [2.694, 4.017, 11.771], [0.167, 5.173, 10.314], [6.676, 7.871, 13.564], [0.941, 0.302, 12.013], [2.59, 2.297, 12.096], [7.456, 10.487, 12.157], [5.299, 2.565, 10.624], [0.121, 3.906, 9.316], [8.699, 10.322, 8.191], [7.55, 8.234, 9.436], [6.511, 5.415, 10.728], [6.21, 3.91, 12.782], [0.322, 6.622, 9.638], [1.496, 1.633, 9.786], [2.088, 3.343, 7.681], [1.286, 4.894, 11.432], [8.44, 9.606, 9.603], [4.416, 3.173, 9.369], [7.814, 3.11, 10.914], [6.729, 1.363, 12.628], [5.295, 6.881, 6.712], [3.643, 8.118, 19.563], [7.78, 0.566, 24.632], [7.451, 9.316, 22.818], [6.801, 5.798, 20.416], [7.597, 0.534, 19.265], [0.869, 7.572, 20.969], [10.22, 0.571, 24.581], [4.923, 9.322, 22.622], [3.26, 9.629, 17.198], [2.19, 0.344, 18.402], [1.089, 4.066, 23.107], [2.529, 4.065, 24.634], [4.97, 7.57, 24.58], [8.925, 5.816, 24.207], [9.47, 4.018, 17.406], [7.779, 4.066, 24.636], [2.202, 2.316, 22.819], [0.33, 2.322, 20.395], [9.648, 8.837, 17.48], [8.65, 0.149, 17.346], [8.496, 5.723, 17.718], [6.177, 4.061, 20.979], [2.53, 0.565, 24.633], [6.614, 5.534, 18.469], [10.342, 2.643, 15.03], [3.78, 0.358, 19.767], [7.452, 2.317, 22.82], [3.674, 5.815, 24.208], [3.675, 9.314, 24.207], [6.339, 4.067, 23.108], [2.374, 6.912, 17.054], [0.15, 5.874, 20.226], [10.484, 9.284, 20.565], [2.202, 9.316, 22.819], [0.71, 4.112, 21.066], [1.072, 1.228, 16.962], [8.778, 9.37, 19.688], [8.696, 5.45, 19.945], [0.919, 0.489, 20.98], [5.986, 8.263, 14.923], [10.49, 6.064, 14.423], [4.038, 4.682, 18.147], [5.436, 5.097, 16.631], [1.088, 0.566, 23.108], [8.925, 2.316, 24.209], [10.22, 4.071, 24.577], [10.174, 2.323, 22.623], [6.356, 0.522, 20.894], [7.78, 7.566, 24.633], [1.089, 7.566, 23.105], [8.925, 9.316, 24.208], [2.529, 7.564, 24.631], [10.173, 9.325, 22.622], [10.173, 5.825, 22.622], [5.031, 9.331, 20.398], [1.516, 5.21, 19.044], [10.256, 8.643, 15.61], [6.287, 8.93, 16.744], [2.202, 5.815, 22.819], [9.663, 2.088, 16.859], [6.339, 7.566, 23.107], [6.196, 9.58, 18.734], [6.338, 0.565, 23.107], [6.233, 7.64, 20.95], [7.452, 5.815, 22.821], [10.22, 7.571, 24.578], [10.013, 6.989, 18.411], [3.674, 2.315, 24.209], [4.924, 2.322, 22.625], [4.969, 4.07, 24.58], [4.97, 0.568, 24.579], [4.923, 5.825, 22.624], [7.422, 5.271, 15.993], [6.424, 1.963, 18.344], [9.298, 1.832, 19.265], [5.857, 0.291, 16.101], [2.43, 4.245, 13.443], [5.133, 3.102, 16.135], [8.781, 4.274, 14.304], [9.869, 7.669, 14.219], [2.262, 2.511, 14.953], [8.968, 10.396, 12.754], [1.867, 4.297, 16.276], [7.864, 2.351, 15.826], [2.64, 6.572, 14.041], [4.348, 5.647, 15.209], [5.062, 7.414, 17.268], [0.799, 9.462, 18.693], [6.321, 1.888, 16.537], [7.951, 7.821, 17.096], [3.505, 8.004, 17.834], [4.46, 2.673, 20.023], [1.968, 2.243, 19.285], [2.43, 5.188, 17.611]]}, "structure_after_r2SCAN": {"cell_angstrom": [10.5, 10.5, 30.0], "elements": "O Si O Si O O O Si Si Si Si O O O O O O O Si O O O O O O O O Si Si O O O Si Si Si Si O O O O O Si O Si Si O O Si O O O Si Si Si O O Si O O O O O O O O O O Si Si O O Si O O O Hf Hf O O O O Hf Hf O O Hf O O O Hf Hf O Hf O O O O O O Hf Hf Hf O Hf Hf O O O O O O O O O Hf Hf Hf O O O O Hf Hf O O O Hf O O Hf O Hf Hf O Hf O O O O Hf O O O O O O O O O O Ac Ge Ac O O O Ac O O O Ge O Ge Ac O Ge", "tags": "0001110010001000011100110010001011000011000011100001111111001111101111101221112211222212211111211122221112111111111222212222221111212121221222221111111111111111111111", "positions_angstrom": [[5.39, 8.342, 5.998], [2.246, 3.444, 6.082], [2.34, 6.485, 8.066], [3.573, 8.851, 11.153], [9.132, 5.268, 10.88], [6.667, 9.21, 12.531], [1.194, 2.421, 5.364], [0.856, 8.887, 6.58], [7.802, 4.623, 10.206], [4.861, 2.137, 6.696], [2.404, 6.354, 6.437], [0.125, 1.775, 7.689], [9.771, 9.361, 10.503], [1.341, 10.381, 6.143], [5.27, 7.155, 8.313], [6.27, 3.005, 6.708], [5.158, 4.375, 8.557], [3.078, 3.743, 10.094], [2.118, 1.076, 11.149], [5.909, 6.655, 12.965], [3.773, 2.955, 5.789], [7.704, 4.504, 8.592], [8.195, 7.401, 13.731], [4.012, 5.223, 11.824], [3.962, 6.274, 6.068], [1.108, 8.76, 8.178], [2.456, 8.025, 10.278], [6.443, 4.4, 7.561], [5.823, 9.786, 6.612], [7.312, 9.922, 6.023], [7.533, 0.156, 10.515], [1.628, 7.661, 5.842], [5.581, 5.381, 12.063], [6.422, 2.716, 11.714], [0.986, 2.712, 8.669], [5.941, 8.342, 9.169], [6.418, 5.698, 6.569], [5.719, 9.681, 8.24], [3.27, 10.466, 10.935], [0.175, 8.509, 12.892], [4.353, 1.982, 8.247], [0.433, 1.247, 6.186], [5.031, 0.62, 6.138], [8.786, 10.09, 6.575], [10.225, 9.802, 12.009], [5.038, 8.523, 10.489], [3.454, 8.39, 12.66], [1.553, 7.498, 9.079], [9.752, 8.802, 6.312], [9.444, 0.815, 5.724], [1.853, 4.984, 5.747], [2.698, 4.073, 11.755], [0.16, 5.184, 10.299], [6.661, 7.957, 13.547], [0.918, 0.374, 12.01], [2.582, 2.346, 12.076], [7.427, 10.551, 12.128], [5.263, 2.588, 10.628], [0.121, 3.906, 9.316], [8.699, 10.322, 8.191], [7.545, 8.256, 9.455], [6.52, 5.479, 10.733], [6.156, 3.971, 12.775], [0.31, 6.632, 9.616], [1.504, 1.636, 9.77], [2.088, 3.343, 7.681], [1.279, 4.932, 11.418], [8.428, 9.634, 9.614], [4.396, 3.184, 9.363], [7.775, 3.149, 10.927], [6.668, 1.403, 12.614], [5.295, 6.881, 6.712], [3.615, 8.32, 19.573], [7.69, 0.836, 24.686], [7.362, 9.586, 22.872], [6.749, 6.059, 20.47], [7.534, 0.764, 19.306], [0.779, 7.833, 21.018], [10.13, 0.84, 24.635], [4.833, 9.592, 22.676], [3.154, 9.841, 17.225], [2.108, 0.555, 18.44], [0.999, 4.335, 23.161], [2.439, 4.334, 24.687], [4.88, 7.84, 24.634], [8.835, 6.086, 24.261], [9.39, 4.239, 17.44], [7.69, 4.335, 24.69], [2.112, 2.585, 22.873], [0.273, 2.592, 20.426], [9.578, 9.064, 17.518], [8.58, 0.369, 17.408], [8.424, 5.949, 17.772], [6.112, 4.336, 21.047], [2.44, 0.834, 24.687], [6.542, 5.802, 18.536], [10.253, 2.818, 15.066], [3.702, 0.564, 19.797], [7.362, 2.587, 22.874], [3.584, 6.085, 24.262], [3.585, 9.584, 24.261], [6.249, 4.337, 23.162], [2.307, 7.111, 17.07], [0.102, 6.135, 20.228], [10.396, 9.55, 20.617], [2.112, 9.586, 22.873], [0.652, 4.384, 21.121], [0.995, 1.427, 17.011], [8.69, 9.588, 19.761], [8.644, 5.724, 20.01], [0.822, 0.758, 21.05], [6.087, 8.464, 14.922], [10.44, 6.24, 14.551], [3.955, 4.95, 18.2], [5.369, 5.336, 16.678], [0.998, 0.836, 23.162], [8.836, 2.586, 24.263], [10.13, 4.341, 24.631], [10.084, 2.593, 22.677], [6.284, 0.778, 20.935], [7.69, 7.835, 24.686], [1.0, 7.836, 23.159], [8.835, 9.585, 24.262], [2.439, 7.834, 24.685], [10.084, 9.595, 22.675], [10.083, 6.094, 22.676], [4.973, 9.568, 20.413], [1.357, 5.37, 18.986], [10.102, 8.882, 15.621], [6.235, 9.149, 16.755], [2.112, 6.084, 22.872], [9.596, 2.309, 16.877], [6.249, 7.836, 23.161], [6.132, 9.807, 18.766], [6.249, 0.835, 23.16], [6.168, 7.897, 21.018], [7.362, 6.085, 22.875], [10.131, 7.841, 24.632], [9.953, 7.224, 18.434], [3.585, 2.585, 24.263], [4.834, 2.591, 22.678], [4.88, 4.34, 24.634], [4.88, 0.837, 24.633], [4.833, 6.094, 22.677], [7.35, 5.518, 16.062], [6.354, 2.179, 18.38], [9.222, 2.062, 19.346], [5.767, 0.514, 16.147], [2.468, 4.306, 13.416], [5.068, 3.338, 16.181], [8.672, 4.471, 14.352], [9.807, 7.822, 14.273], [2.191, 2.573, 14.93], [8.935, 10.493, 12.743], [1.902, 4.47, 16.22], [7.781, 2.559, 15.879], [2.551, 6.64, 14.048], [4.372, 5.91, 15.223], [4.993, 7.668, 17.257], [0.712, 9.698, 18.757], [6.235, 2.112, 16.578], [7.889, 8.054, 17.166], [3.43, 8.213, 17.843], [4.424, 2.89, 20.06], [1.897, 2.467, 19.328], [2.345, 5.372, 17.593]]}, "run_times": ["melt and quench of 2 cells with the learned potential PET-MAD, 64 runs (166 atoms): 2,563 to 6,130 s each on 4 vCPUs (AMD EPYC, Intel Xeon).", "r²SCAN relaxation, 128 runs (166 atoms): 280 to 3,673 s each on 16 vCPUs (AMD EPYC, Intel Xeon).", "HSE06 single point, 4 runs (166 atoms): 729 to 1,142 s each on 16 vCPUs (AMD EPYC)."]}